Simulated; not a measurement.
{"what": "the In 3d XPS line, atom by atom", "series": ["the In 3d line in this stack, by the atom's bonds and depth, with typical atoms of the commonest and the most unlike bondings"], "stack": "amorphous SiO₂ on amorphous InGaZnO₄", "model": "The clean cell has 245 atoms and is 11.0 × 11.0 Å in the plane. It repeats 14 Å of amorphous InGaZnO₄ and 12 Å of amorphous SiO₂, with no vacuum. The periodic stack has 14 Å of amorphous InGaZnO₄ and 12 Å of amorphous SiO₂, with two abrupt interfaces and no hydrogen. Both glasses were melted and quenched together, with walls to keep their cations from mixing, on the learned potential NEP89, and then annealed on the learned potential PET-MAD, while a restraint kept the layers from polarising along the normal. This one was chosen from 8 that r²SCAN relaxed, by their energies, gaps, built-in fields and odd coordinations. r²SCAN aged it by keeping whichever of 644 local disturbances lowered it, and relaxed its atoms and its period at a fixed area. The disorder of so small a cell leaves a built-in field of about 0.6 V/nm in the amorphous SiO₂, in r²SCAN. It is one model of many possible local structures.", "method": "XPS binding energies by ΔSCF in VASP 6.6.1, with plane waves to 420 eV and PAW potentials, in the screened hybrid HSE06, the meta-GGA r²SCAN and the GGA PBEsol, each self-consistent. A binding energy is the total energy with one core electron taken from one atom, less the ground state's, with the atoms held. The valence electrons relax about the hole. The hole is spherical and has no spin, and the other core electrons are frozen, so there are no multiplets, spin–orbit splittings, satellites or widths. The structures were relaxed beforehand in our DFT code's HSE06. The runs have the one k-point (¼, ¼, ¼). The electron leaves the cell, and the hole's periodic images are removed by this study's own solution of Komsa and Pasquarello's model, with the layers' calculated optical permittivities. That leaves a lone hole at its nearest interface, with the thick layer on each side going on for ever, and with any layer of under 8.5 Å between them as it is. No layer has free carriers. The PAW files are Ga_d, In_d, O, Si_GW and Zn. VASP's warning from BRMIX comes once, as a charged cell's run starts from neutral atoms' densities, and is harmless there. Where mixing didn't settle, a run went on by direct minimisation, and any error from FEXCP is that first try's.", "known_errors": "Against measurements, this study's HSE06 values (r²SCAN's at metals) were off on average by 0.32 eV (28.4%) in 55 shifts of atoms at interfaces or defects (with the right sign in 50 of the 51 of 0.3 eV or more), 0.33 eV (12.1%) in 16 shifts between layers (with the right sign in 16 of the 16 of 0.3 eV or more) and 0.42 eV (42% of a typical shift of 1 eV) in 38 lines counted from another element's or from a metal's Fermi level. Our marks are 25% with nine right signs in ten for each of the first two groups, and 0.5 eV for the third. By those, the first misses. Without GeO₂'s values, whose miss led us to change Ge's PAW file, the first group was 0.29 eV (26.6%) off, and the first misses. 49 more measured values have no calculated one. A measured peak's assignment to a bonding is itself often inferred, and some were measured on another shell, as Ga's and Ge's 3d. Of the shifts in the first two groups, In's 2 were 0.20 eV (41%) off, too small. As a test of the frozen core, HSE06's shifts between gas molecules were set against all-electron ΔSCF in PySCF: In 3d was, in one shift, within 0.01 eV (1%). In r²SCAN, a cell of twice the area moved six shifts in three clean stacks by up to 0.04 eV (4% of a shift of 1 eV), and a 4 × 4 mesh of k-points by up to 0.01. A shift between two layers includes this model's interface dipole. Its error can only be judged from the band offsets, which have the functional's own error too. In our DFT code's HSE06 its barrier for holes from amorphous InGaZnO₄ into amorphous SiO₂, as a mean over its interfaces, is 0.81 eV (51%) under one laboratory's measurement.", "conventions": "A shift is positive where the binding energy is higher, and counts from a layer's mean line in the clean stack: In 3d from that of the amorphous InGaZnO₄. A mean line is that of the layer's regular inner atoms, with their mean initial state and the mean screening of up to three of them. A shift's initial-state part is that of the core's Kohn–Sham level in the ground state, and its final-state part is the rest, which comes from how the hole is screened. Each binding energy is calculated as a difference from the same line in a gas. A shift uses no measured value. The valence edge of amorphous InGaZnO₄ is its bulk's, at the layer's middle in the clean stack, in each functional's own bands, and a crystal's includes spin–orbit coupling. Its distance from this cell's last filled level is our DFT code's, with r²SCAN's for PBEsol. A measurement from the Fermi level is higher by that level's height over the edge. An IAO charge is an atom's charge in our DFT code's intrinsic atomic orbitals, in HSE06, without the hole. Atoms keep their numbers in the clean stack. A depth counts from the plane that divides two layers, which an interface's own atoms can lie on either side of. Interface 1 is amorphous InGaZnO₄ under amorphous SiO₂. Interface 2 is amorphous InGaZnO₄ over amorphous SiO₂.", "mean_lines": [{"line": "In 3d", "layer": "amorphous InGaZnO₄", "inner_atoms": 8, "of_which_a_hole_counts_in_the_mean": 3, "shift_eV": "the zero", "In 3d binding energy from the valence edge of amorphous InGaZnO₄, less that of gaseous InCl₃ from the vacuum, eV": {"HSE06": -11.27, "r²SCAN": -10.46, "PBEsol": -10.17}, "standard_deviation_of_their_initial_state_shifts_in_PBEsol_eV": 0.14, "slope_of_the_layer's_initial_state_shifts_along_z_in_PBEsol_eV_per_nm": -0.1, "part of the line that is screening by the other layers, in the continuum model, eV": 0.06}], "atoms_with_a_hole": [{"atom": "In32", "place": "4.1 Å into the amorphous InGaZnO₄ from interface 1", "bonds_angstrom": {"O205": 2.031, "O79": 2.113, "O128": 2.158, "O220": 2.213, "O237": 2.266}, "iao_charge": 1.24, "In 3d shift, eV": {"HSE06": 0.14, "r²SCAN": 0.13, "PBEsol": 0.13}, "parts_of_PBEsol's_shift_eV": {"initial_state": 0.14, "final_state": -0.01}}, {"atom": "In25", "place": "2.0 Å into the amorphous InGaZnO₄ from interface 1", "bonds_angstrom": {"O83": 2.066, "O202": 2.092, "O123": 2.12, "O188": 2.162, "O203": 2.291, "O184": 2.322}, "iao_charge": 1.19, "In 3d shift, eV": {"HSE06": -0.25, "r²SCAN": -0.23, "PBEsol": -0.24}, "parts_of_PBEsol's_shift_eV": {"initial_state": -0.32, "final_state": 0.08}}, {"atom": "In28", "place": "0.2 Å into the amorphous SiO₂ from interface 1", "bonds_angstrom": {"O131": 1.981, "O136": 2.146, "O207": 2.146, "O196": 2.155, "O223": 2.243}, "iao_charge": 1.3, "In 3d shift, eV": {"HSE06": 0.32, "r²SCAN": 0.31, "PBEsol": 0.3}, "parts_of_PBEsol's_shift_eV": {"initial_state": 0.0, "final_state": 0.3}}, {"atom": "In34", "place": "0.7 Å into the amorphous SiO₂ from interface 2", "bonds_angstrom": {"O210": 2.009, "O92": 2.117, "O199": 2.229, "O185": 2.262, "O180": 2.285, "O103": 2.451}, "iao_charge": 1.3, "In 3d shift, eV": {"HSE06": 1.09, "r²SCAN": 1.04, "PBEsol": 0.94}, "parts_of_PBEsol's_shift_eV": {"initial_state": 0.71, "final_state": 0.23}}, {"atom": "In21", "place": "0.7 Å into the amorphous SiO₂ from interface 2", "bonds_angstrom": {"O75": 2.023, "O228": 2.072, "O199": 2.144, "O138": 2.152, "O71": 2.262}, "iao_charge": 1.28, "In 3d shift, eV": {"HSE06": 0.67, "r²SCAN": 0.63, "PBEsol": 0.59}, "parts_of_PBEsol's_shift_eV": {"initial_state": 0.34, "final_state": 0.25}}, {"atom": "In39", "place": "0.9 Å into the amorphous InGaZnO₄ from interface 2", "bonds_angstrom": {"O92": 2.087, "O117": 2.098, "O180": 2.123, "O228": 2.145, "O90": 2.199}, "iao_charge": 1.26, "In 3d shift, eV": {"HSE06": 0.98, "r²SCAN": 0.91, "PBEsol": 0.85}, "parts_of_PBEsol's_shift_eV": {"initial_state": 0.72, "final_state": 0.13}}, {"atom": "In23", "place": "1.9 Å into the amorphous InGaZnO₄ from interface 2", "bonds_angstrom": {"O75": 2.004, "O98": 2.066, "O92": 2.115, "O81": 2.117}, "iao_charge": 1.25, "In 3d shift, eV": {"HSE06": 0.52, "r²SCAN": 0.47, "PBEsol": 0.45}, "parts_of_PBEsol's_shift_eV": {"initial_state": 0.41, "final_state": 0.04}}, {"atom": "In29", "place": "2.2 Å into the amorphous InGaZnO₄ from interface 2", "bonds_angstrom": {"O213": 2.091, "O218": 2.092, "O222": 2.119, "O122": 2.247, "O115": 2.297, "O119": 2.309}, "iao_charge": 1.27, "In 3d shift, eV": {"HSE06": 0.44, "r²SCAN": 0.43, "PBEsol": 0.38}, "parts_of_PBEsol's_shift_eV": {"initial_state": 0.28, "final_state": 0.1}}, {"atom": "In38", "place": "4.8 Å into the amorphous InGaZnO₄ from interface 2", "bonds_angstrom": {"O125": 2.011, "O204": 2.085, "O68": 2.101, "O98": 2.146, "O189": 2.149}, "iao_charge": 1.16, "In 3d shift, eV": {"HSE06": -0.11, "r²SCAN": -0.12, "PBEsol": -0.09}, "parts_of_PBEsol's_shift_eV": {"initial_state": -0.1, "final_state": 0.01}}, {"atom": "In27", "place": "6.4 Å into the amorphous InGaZnO₄ from interface 2", "bonds_angstrom": {"O231": 2.069, "O89": 2.153, "O232": 2.247, "O192": 2.26, "O121": 2.269, "O221": 2.366, "O225": 2.485}, "iao_charge": 1.17, "In 3d shift, eV": {"HSE06": 0.03, "r²SCAN": 0.05, "PBEsol": 0.0}, "parts_of_PBEsol's_shift_eV": {"initial_state": 0.01, "final_state": -0.01}}], "agreement_of_the_functionals_on_those_shifts": {"margin": 0.1, "all methods": {"on_each_atom's_sign": {"agree": 8, "disagree": 0, "too_close_to_tell": 2}, "on_each_pair's_order": {"agree": 40, "disagree": 0, "too_close_to_tell": 5}}, "r²SCAN against HSE06": {"on_each_atom's_sign": {"agree": 9, "disagree": 0, "too_close_to_tell": 1}, "on_each_pair's_order": {"agree": 43, "disagree": 0, "too_close_to_tell": 2}, "mean_difference": -0.021, "mean_absolute_difference_as_percent_of_the_mean_size": 6.4, "mean_absolute_difference_in_changes_between_atoms_as_percent_of_their_mean_size": 6.6}, "PBEsol against HSE06": {"on_each_atom's_sign": {"agree": 8, "disagree": 0, "too_close_to_tell": 2}, "on_each_pair's_order": {"agree": 41, "disagree": 0, "too_close_to_tell": 4}, "mean_difference": -0.052, "mean_absolute_difference_as_percent_of_the_mean_size": 12.7, "mean_absolute_difference_in_changes_between_atoms_as_percent_of_their_mean_size": 12.6}}, "PBEsol's initial-state shifts of all the In atoms, with no hole": [{"layer": "amorphous InGaZnO₄", "bonded_to": "four O", "atoms": 2, "mean_eV": 0.3, "range_eV": [0.18, 0.41]}, {"layer": "amorphous InGaZnO₄", "bonded_to": "five O", "atoms": 8, "mean_eV": 0.15, "range_eV": [-0.22, 0.72]}, {"layer": "amorphous InGaZnO₄", "bonded_to": "six O", "atoms": 9, "mean_eV": 0.1, "range_eV": [-0.32, 0.71]}, {"layer": "amorphous InGaZnO₄", "bonded_to": "seven O", "atoms": 1, "mean_eV": 0.01}], "median minutes for one hole on 32 CPUs, with each functional starting from the last one's orbitals": {"PBEsol": 9.4, "r²SCAN": 6.3, "HSE06": 60.7}, "run_times": ["single points of the ground state in VASP, in PBEsol, then r²SCAN, then HSE06 (245 atoms): 4,713 s on 32 vCPUs (Intel Xeon).", "single points with a core hole in VASP, in PBEsol, then r²SCAN, then HSE06, 10 runs (245 atoms): 2,892 to 7,185 s each on 32 vCPUs (AMD EPYC, Intel Xeon)."]}